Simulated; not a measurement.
{"formula": "Mg2CoRhAs2", "space_group": "Ibam", "property": "band gap", "method": {"name": "HSE06, without phonons or spin–orbit coupling", "program": "dft", "known_error": "In our tests HSE06 closed several narrow gaps, of up to 0.3 eV, and an optical one of 0.75 eV. A zero can also be false where the real crystal has a lower symmetry."}, "notes": ["The run keeps the crystal's symmetry, so it could miss a gap that needs orbitals or charges to order.", "The remaining notes are on the crystal's structure and ground state.", "r²SCAN puts the magnetic metals Cr, Fe and Co too low in energy beside many of their compounds, so one that has been made can seem unstable, most of all where that element is among its competing phases.", "r²SCAN can give a metal moments that are too large, or that the real one lacks, and can choose the wrong order."], "values": {"band_gap_eV": 0.0}, "structure": {"cell": {"a": 5.713, "b": 12.037, "c": 5.66}, "sites": [["Mg", "8j", 0.2393, 0.3439, 0], ["Co", "4a", 0, 0, 0.25], ["Rh", "4b", 0.5, 0, 0.25], ["As", "8j", 0.2246, 0.1205, 0]], "relaxed_in": "r²SCAN", "starting_structure": "a calculated one from the Alexandria database"}, "ground_state": {"method": "r²SCAN", "program": "dft", "energy_above_hull_meV_per_atom": 102, "band_gap_eV": 0.0, "magnetic_order": "antiferromagnetic"}, "run_times": {"this_property": ["HSE06 single point with band energies (24 atoms, 50 k-points, bands at 14 k-points, spin-polarised): 2.5 min on 32 vCPUs (Intel Xeon).", "HSE06 single point (24 atoms, 50 k-points, spin-polarised): 64 s on 32 vCPUs (AMD EPYC).", "Together these used 1.9 vCPU-hours."]}}